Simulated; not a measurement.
{"defect": "a dangling bond on Si, backed by three O", "passivant": "H", "place": "6.1 Å into the amorphous SiO₂ from interface 1, strained Si₀.₇₅Ge₀.₂₅(110) under nitrided SiO₂", "stack": "nitrided SiO₂ on strained Si₀.₇₅Ge₀.₂₅(110)", "series": ["one dangling bond's passivants (at H133, a dangling bond on Si, backed by three O) in a stack of nitrided SiO₂ on strained Si₀.₇₅Ge₀.₂₅(110), by the passivant", "H on the dangling bonds in a stack of nitrided SiO₂ on strained Si₀.₇₅Ge₀.₂₅(110)", "H, at the dangling bond that H133 leaves in a stack of nitrided SiO₂ on Si(110), and in stacks of the same bonding, by the channel's share of Ge"], "model": "The clean cell has 235 atoms and is 10.9 × 11.5 Å in the plane. It repeats 19 Å of Si₀.₇₅Ge₀.₂₅ and 13 Å of amorphous SiO₂, with no vacuum. In the plane the Si₀.₇₅Ge₀.₂₅ has r²SCAN's lattice constant of Si (a = 5.444 Å). The alloy has its share of Ge in each plane, at random, but its atoms that bond to the film's anions are all Si, and so are those that bear H. Its band edges are those of a 16-atom cell, which in r²SCAN lay within 0.06 eV (about 10% of the gap) of the mean of six random 64-atom ones. The film is one small, fully bonded network of about 2.3 g/cm³, which stands in for the glass. It has five N atoms near interface 1 and three near interface 2, but its band edges and permittivity are taken as the pure oxide's. The channel's atoms with one, two and three bonds to O or N number 11, 0 and 0 at interface 1, and 10, 0 and 1 at interface 2. The cell has the bonds of a model of nitrided SiO₂ on Si(110). That is one of 48 networks that were annealed by switching bonds under a model of springs, with four H atoms on chosen sorts of site. The learned potential PET-MAD relaxed the lowest, and r²SCAN chose among eight for a low energy, a clean gap, a small field in the channel and a usual density. The cell was aged until 47 anneals and pushes with PET-MAD proposed nothing that r²SCAN put 0.01 eV lower. r²SCAN then relaxed its atoms and its period. A real interface has many local structures, and this is only one.", "method": "Plane-wave PAW DFT in our DFT code, with waves that fade out about a cutoff of 510 eV and end at 561, the one k-point (¼, ¼, ¼) and 0.01 eV of Gaussian smearing. The meta-GGA r²SCAN and the screened hybrid HSE06 each relaxed all the atoms, at a fixed lattice. The learned potential PET-MAD, which knows no charge, relaxed 12 starts of the bare defect and 13 with the passivant, and proposed their forms. Rough neutral single points, and then the relaxed states' orbitals, suggested which charges could be stable with the Fermi level between about -1.6 and 2.5 eV on HSE06's scale below. No charge past ±4 was tried, nor past ±2 in a cell that differs from the clean one only by an O atom or an added H. r²SCAN relaxed the likeliest forms, and any that were built by rule, with the charge +1, 0 or −1 when bare and 0 with the passivant. In each charge that the passivated one held, it also relaxed any new form among the lowest two that another learned potential found from those forms and 32 or more distortions. HSE06 relaxed the lowest of them, and further starts. Each charge's lowest state was then solved again with a free spin and a search for lower electronic states. A charge counts only if it stays at the defect, and its periodic images are removed by this study's own solution of Komsa and Pasquarello's model for layered dielectrics. The single points are only of the charges that HSE06 holds. So small a cell can't show a shallow level. A layer's band edges are calculated apart, in the same functional on a k-mesh, and lined up by the potential at its inner atoms. They are the bulk material's, and lack a thin layer's confinement, though a monolayer's are those of the lone sheet. A crystal's have r²SCAN's shift from spin–orbit coupling, which nothing else has, and a glass's lie in the tails of its bands. No energy has vibrations or temperature.", "known_errors": "Against 10 measured activation energies of H₂'s reaction with dangling bonds and of the H's loss, with zero-point terms, HSE06 was 0.35 eV off on average (16% of their size). That missed our marks, but beat predicting no change between like cases. The others' mean misses were: HISS 0.36 eV (17%), r²SCAN 0.39 eV (18%). At the Si and Ge of a channel, its barriers counted from H₂ in the gas were on average 0.33 eV too low (21%), and its energies to free an H atom 0.48 eV too high (18%). Some of the measured barriers count from H₂ dissolved in the oxide, which could move that first error by 0.1 eV (6%) either way. Those are all in Si, SiGe, SiC or SiO₂, and no other material's, passivant's or step's energy was checked. r²SCAN's anharmonic X–H stretches were on average 2.6% from 12 measured ones, some of them on free surfaces. That failed our check, as it did no better between like cases than predicting no change. Against 10 measured levels of dangling bonds at Si and SiC under SiO₂, HSE06 was 0.58 eV off on average (28% of the gap). That failed our check, as it did no better between like cases than predicting no change. On Si its +1/0 levels were on average 0.31 eV too low (28%), and its 0/−1 levels 0.13 eV too high (12%). On SiC those of a C adatom over a second-layer C, which may not be the measured centre, were 2.01 eV too high (62%). Against 46 measured levels of main-group defects in bulk crystals, placed in the middle of such stacks' channels, HSE06 gave a value for 43, and was 0.13 eV off on average (7% of the gap). That missed our marks, but beat predicting no change between like cases. Against 24 measured levels of transition metals placed likewise, HSE06 was 0.18 eV off on average (13% of the gap). That passed our check. Against 9 measured levels in insulators, which are less surely assigned, HSE06 gave a value for 7, and was 0.54 eV off on average (8% of the insulator's calculated gap), mostly too low. That missed our marks, but beat predicting no change between like cases. Against 36 measured valence offsets at insulators, HSE06 was 0.73 eV off on average (36% of their size), mostly too low. That missed our marks, but beat predicting no change between like cases. HSE06's isotropic hyperfine couplings were a median of 22% from 9 measured ones. That missed our marks, but beat predicting no change between like cases. A 4×4 k-mesh moved r²SCAN's formation energies of seven defects by up to 0.03 eV (about 1%) in a stack on Si that is 12 Å wide, and a Si vacancy's by 0.18 eV (about 5%) in one of 11 Å. The search for forms had one round unless the method says two, and it can miss a lower one, above all in a glass. After one round, a harder search put some charge over 0.1 eV lower in r²SCAN in 18 of 70 random defects, by 0.55 eV on average (19% of those formation energies) and up to 1.3. After two, a third round did so in 8 of 50 others, by 0.47 eV on average (23% of those formation energies) and up to 1.0. A state with fewer than two unpaired electrons had our DFT code's light search for lower electronic states, and its standard one lowered none of 180 such states. In 139 defects, VASP's r²SCAN levels on the same structures differed by 0.02 eV on average (0.8% of the first layer's HSE06 gap). In 73 cases drawn at random, a wider search from another seed found a passivated form over 0.1 eV lower in r²SCAN for 21, by up to 3.44 eV (74% of its binding energy). In 69 cases, VASP's r²SCAN binding energy on the same structures differed by 0.03 eV on average (0.5%).", "notes": ["The passivated site is the clean stack's own, which was built round this H.", "In each charge the search preferred forms in which the passivant stays as a cap on that atom. One with other bonds can be lower.", "The lone interstitial: In HSE06's charge +1 it brings the new bond O201–H236. In HSE06's charge −1 it brings the new bond Si166–H236.", "Bare: In r²SCAN the search found a lower electronic state for charge −1, whose energy is given without a relaxation of its own.", "Bare: In charge +1 the atoms ended in different forms in HSE06 and r²SCAN, so part of their difference is one of structure.", "Bare: The defect may have further levels in its own layer's wider gap, since a charge whose orbital lies in the bands of Si₀.₇₅Ge₀.₂₅ can't be kept on it here.", "Bare: At a level outside the gap of Si₀.₇₅Ge₀.₂₅, one of the two charges would in time give its carrier to those bands. It stays at the defect here, since this thin cell's gap is wider or its own atoms hold it.", "With the passivant: No other charge was run, as no form had an orbital at the defect that could take one in that range. This cell can't show a shallow level.", "With the passivant: The defect may have further levels in its own layer's wider gap, since a charge whose orbital lies in the bands of Si₀.₇₅Ge₀.₂₅ can't be kept on it here."], "conventions": "Edges, levels and orbitals count from each functional's own valence edge of Si₀.₇₅Ge₀.₂₅, where that layer comes nearest to the bare defect, though a lone interstitial inside that layer counts from the edge at its own place. A built-in field makes that edge vary with depth, which moves any energy that changes the charge. A binding energy is what it takes to remove the passivant, and a reaction energy is negative where passivation gives energy off. An energy at an edge or at mid-gap has the Fermi level there in Si₀.₇₅Ge₀.₂₅, and each defect in its lowest held charge. Atoms keep their numbers in the clean stack, added ones follow those, and z runs across the layers. Each near atom is at its periodic image nearest the defect, so a bond may cross the cell's edge. An IAO charge is an atom's charge in our DFT code's intrinsic atomic orbitals.", "band_edges_eV": {"HSE06": {"Si₀.₇₅Ge₀.₂₅": {"valence": 0.0, "conduction": 0.9}, "amorphous SiO₂": {"valence": -3.85, "conduction": 3.63}}, "HISS": {"Si₀.₇₅Ge₀.₂₅": {"valence": 0.0, "conduction": 1.16}, "amorphous SiO₂": {"valence": -4.35, "conduction": 4.2}}, "TASK": {"Si₀.₇₅Ge₀.₂₅": {"valence": 0.0, "conduction": 0.82}, "amorphous SiO₂": {"valence": -3.63, "conduction": 4.87}}, "r²SCAN": {"Si₀.₇₅Ge₀.₂₅": {"valence": 0.0, "conduction": 0.55}, "amorphous SiO₂": {"valence": -3.25, "conduction": 3.12}}, "G₀W₀ from HSE06, in the bulk crystal, on HSE06's scale, with no like correction to the defect's levels": {"known_error": "G₀W₀'s edges aren't shown to be better than the hybrids'. It has no vertex terms or vibrations, its gap of Si is 1.41 eV, or 26% over the 1.12 measured at room temperature, and a start from r²SCAN made seven crystals' gaps 6 to 15% narrower.", "Si₀.₇₅Ge₀.₂₅": {"valence": -0.55, "conduction": 0.61}}}, "binding_energy_eV": {"against a free H atom": {"with both in charge 0": {"HSE06": 4.21, "HISS": 4.29, "r²SCAN": 4.22}, "at the valence edge": {"HSE06": 4.12, "HISS": 3.99, "r²SCAN": 4.22}, "at mid-gap": {"HSE06": 4.21, "HISS": 4.29, "r²SCAN": 4.22}, "at the conduction edge": {"HSE06": 4.21, "HISS": 4.29, "r²SCAN": 4.22}}, "against interstitial H, as found at one place 5.3 Å into the amorphous SiO₂": {"at the valence edge, where HSE06 gives that the charge +1": {"HSE06": 2.72, "r²SCAN": 3.07}, "at mid-gap, where HSE06 gives that the charge +1": {"HSE06": 3.26, "r²SCAN": 3.31}, "at the conduction edge, where HSE06 gives that the charge −1": {"HSE06": 3.09, "r²SCAN": 3.03}}}, "reaction_energy_at_mid-gap_eV": {"exchanging atoms with H₂ molecules": {"HSE06": -1.94, "HISS": -2.02, "r²SCAN": -1.88}}, "effect on the gap of Si₀.₇₅Ge₀.₂₅": {"bare, it has a deep level in the gap; with the passivant, it is neutral across the gap": ["HSE06", "HISS"], "bare, it is neutral across the gap; with the passivant, it is neutral across the gap": ["r²SCAN"]}, "lowest_held_charges_as_the_Fermi_level_rises_through_that_gap": {"bare": {"HSE06": ["+1", "0"], "HISS": ["+1", "0"], "TASK": ["0"], "r²SCAN": ["0"]}, "passivated": {"HSE06": ["0"], "HISS": ["0"], "r²SCAN": ["0"]}}, "charge_transition_levels_eV": {"bare": {"+1/0": {"HSE06": 0.09, "HISS": 0.3, "TASK": -0.26, "r²SCAN": -0.17}, "0/−1": {"HSE06": 1.84, "HISS": 2.26, "TASK": 1.81, "r²SCAN": 1.38}}, "passivated": "No deep level was found."}, "agreement_of_the_functionals": {"spread_of_the_binding_energy_at_mid-gap": "0.08 eV, or 2% of HSE06's binding energy", "all_give_the_reaction_with_the_elements_one_sign": true, "all_give_one_effect_on_the_gap": false}, "bare_at_mid-gap_in_HSE06": [{"charge": "0", "net_spin_moment_mu_B": 1, "atoms": [{"atom": "Si132", "bonds_angstrom": {"O198": 1.62, "O229": 1.631, "O235": 1.632}, "bond_angles_degrees": [106.8, 106.9, 110.4], "iao_charge": 1.38, "iao_charge_in_the_clean_stack": 1.57}], "largest_move_of_a_host_atom_angstrom": {"within 5 Å": 0.04, "beyond": 0.01}, "hirshfeld_spins": {"Si132": 0.68}, "hyperfine_couplings_MHz": [{"atom": "Si132", "isotope": "Si-29", "isotropic": -1088.1, "principal_values": [-1204.6, -1030.1, -1029.6]}, {"atom": "O198", "isotope": "O-17", "isotropic": -61.4, "principal_values": [-81.3, -51.9, -50.9]}, {"atom": "O235", "isotope": "O-17", "isotropic": -51.8, "principal_values": [-79.2, -38.7, -37.4]}, {"atom": "O229", "isotope": "O-17", "isotropic": -52.4, "principal_values": [-77.5, -40.4, -39.3]}], "localised_orbitals": [{"eV": -0.84, "spin": "up", "filling": 1.0, "share_on_the_near_atoms": 0.75, "largest_shares": {"Si132": 0.49, "O235": 0.08, "O229": 0.07}}], "included_correction_for_periodic_images_eV": 0.0}], "passivated_in_HSE06": [{"charge": "0", "net_spin_moment_mu_B": 0, "atoms": [{"atom": "Si132", "bonds_angstrom": {"H133": 1.468, "O198": 1.613, "O229": 1.623, "O235": 1.624}, "bond_angles_degrees": [107.3, 107.4, 108.8, 110.6, 110.9, 111.9], "iao_charge": 1.57, "iao_charge_in_the_clean_stack": 1.57}, {"atom": "H133", "bonds_angstrom": {"Si132": 1.468}, "iao_charge": -0.18, "iao_charge_in_the_clean_stack": -0.18}], "distances_across_the_defect_angstrom": {"Si132–H133": 1.47}, "largest_move_of_a_host_atom_angstrom": {"within 5 Å": 0.01, "beyond": 0.01}, "included_correction_for_periodic_images_eV": 0.0, "near_atoms_angstrom": {"Si132": [0.14, 0.57, -0.44], "H133": [-0.14, -0.57, 0.44], "O235": [-1.27, 1.25, -0.87], "O229": [0.97, 0.08, -1.75], "O198": [1.02, 1.7, 0.29], "O203": [2.63, -0.85, 1.08], "Si159": [-2.69, 1.41, -0.12], "Si161": [1.99, -1.07, -2.24], "O228": [-3.23, -0.04, 0.3], "Si165": [2.5, 2.13, 0.76], "O186": [1.15, -2.47, -2.05], "O234": [-2.48, 2.17, 1.31], "O215": [3.34, -1.11, -1.34], "Si167": [3.79, -0.41, 0.04], "O179": [3.65, 1.22, 0.01], "O184": [1.59, -1.06, 3.47], "Si139": [2.69, -1.67, 2.45], "O207": [-3.36, -2.26, 1.46], "O185": [-0.6, 1.75, -3.89]}}], "hydrogen's_vibrations_in_r²SCAN": {"charge": "0", "stretches_with_only_that_bond's_atoms_moving_per_cm": [{"bond": "Si132–H133", "length_angstrom": 1.468, "with_H": {"harmonic": 2294, "anharmonic_fundamental": 2228}, "with_D": {"harmonic": 1651, "anharmonic_fundamental": 1616}}], "harmonic_modes_of_its_H_with_all_other_atoms_held_per_cm": [808, 868, 2258], "their_zero_point_energy_eV": {"H": 0.244, "D": 0.173}}, "run_times": ["r²SCAN relaxation in our DFT code, 37 runs (234 to 236 atoms): 59 to 1,171 s each on 16 vCPUs (AMD EPYC, AMD EPYC 9755, Intel Xeon, Intel Xeon 6975P-C, Intel Xeon Platinum 8375C).", "search of the defect's forms with the learned potential PET-MAD, 4 runs (234 to 236 atoms): 165 to 478 s each on 16 vCPUs (AMD EPYC, Intel Xeon).", "r²SCAN single point with a search for lower states in our DFT code, 10 runs (234 to 236 atoms): 123 to 1,351 s each on 16 vCPUs (AMD EPYC, Intel Xeon).", "r²SCAN rough single points on the proposed forms in our DFT code, 11 runs (234 to 236 atoms): 28 to 336 s each on 16 vCPUs (AMD EPYC, Intel Xeon, Intel Xeon 6975P-C).", "HSE06 relaxation in our DFT code, 5 runs (235 to 236 atoms): 268 to 1,023 s each on 16 vCPUs (AMD EPYC, Intel Xeon).", "HSE06 single point with a search for lower states in our DFT code, 4 runs (234 to 235 atoms): 31 to 78 s each on one H200.", "HSE06 relaxation in our DFT code, 4 runs (234 atoms): 14 to 30 s each on one H200.", "HISS single point with a search for lower states in our DFT code, 4 runs (234 to 235 atoms): 45 to 66 s each on one H200.", "TASK single point with a search for lower states in our DFT code, 4 runs (234 to 235 atoms): 108 to 553 s each on 16 vCPUs (AMD EPYC).", "relaxations with a learned potential, and not DFT, 7 runs (235 to 236 atoms): 4 to 15 s each on one shared H100.", "HSE06 single point with a search for lower states in our DFT code, 4 runs (235 to 236 atoms): 566 to 1,143 s each on 32 vCPUs (AMD EPYC, Intel Xeon).", "HISS single point with a search for lower states in our DFT code (235 atoms): 637 s on 32 vCPUs (AMD EPYC).", "r²SCAN displacements of hydrogen in our DFT code (235 atoms): 500 s on 16 vCPUs (Intel Xeon)."]}